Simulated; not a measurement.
{"formula": "Sr3Au6Sn5", "space_group": "Pmmn", "property": "Mössbauer parameters", "of": {"nucleus": "197Au"}, "method": {"name": "r²SCAN", "program": "dft", "known_error": "Those of linear gold(I) were 11 to 38% too small, and those of square-planar gold(III) up to 1.9 mm/s off, most of all where the measured one is near zero."}, "notes": ["Spin–orbit coupling is left out, which can move the gradients at and beside Au and Sn. In our tests it moved some heavy elements' by next to nothing, and Bi's in Bi₂Se₃ by over half.", "Where the asymmetry is near 1, the signs and Vzz's axis say little.", "The line was fitted to shifts from −1.47 to +2.45 mm/s, so one outside that range may be further off."], "values": {"sites": {"Au1": {"isomer_shift_mm_per_s": null, "quadrupole_splitting_mm_per_s": 0.55, "Vzz_1e21_V_per_m2": 4.66, "asymmetry": 0.84, "Vzz_axis": "along c"}, "Au2": {"isomer_shift_mm_per_s": null, "quadrupole_splitting_mm_per_s": 2.21, "Vzz_1e21_V_per_m2": 19.4, "asymmetry": 0.67, "Vzz_axis": "along c"}, "Au3": {"isomer_shift_mm_per_s": null, "quadrupole_splitting_mm_per_s": 1.03, "Vzz_1e21_V_per_m2": 9.71, "asymmetry": 0.03, "Vzz_axis": "at 75° to its shortest bond (to Sn)"}, "Au4": {"isomer_shift_mm_per_s": null, "quadrupole_splitting_mm_per_s": -1.1, "Vzz_1e21_V_per_m2": -10.4, "asymmetry": 0.04, "Vzz_axis": "at 39° to its shortest bond (to Sn)"}}}, "structure": {"origin_choice": 2, "cell": {"a": 4.66, "b": 13.865, "c": 10.531}, "sites": [["Sr", "2a", 0.25, 0.25, 0.2413], ["Sr", "4e", 0.25, 0.5657, 0.2494], ["Au", "2b", 0.25, 0.75, 0.0378], ["Au", "2b", 0.25, 0.75, 0.4873], ["Au", "4e", 0.25, 0.1084, 0.983], ["Au", "4e", 0.25, 0.5742, 0.6225], ["Sn", "2a", 0.25, 0.25, 0.7902], ["Sn", "4e", 0.25, 0.1212, 0.5243], ["Sn", "4e", 0.25, 0.5796, 0.8852]], "relaxed_in": "r²SCAN", "starting_structure": "a calculated one from the Alexandria database"}, "ground_state": {"method": "r²SCAN", "program": "dft", "energy_above_hull_meV_per_atom": 22, "magnetic_order": "none"}, "notes_on_the_results": {"notes": ["The parameters are for atoms at rest. Velocities are for the γ ray of 77.3 keV. The splitting has the sign of eQVzz, for the ground level's tabulated quadrupole moment Q of +547 mb (Stone, IAEA, INDC(NDS)-0833, 2021). A site's number counts its element's sites in the structure's order.", "At Au1 the isomer shift comes out as +1.24 mm/s.", "At Au2 the isomer shift comes out as +1.78 mm/s.", "At Au3 the isomer shift comes out as +3.07 mm/s.", "At Au4 the isomer shift comes out as +3.32 mm/s.", "By Löwdin's projections in the DFT code, Au2's d orbitals hold 9.68 electrons, and dxy + dx²−y² − (dxz + dyz)/2 − dz² is −0.08, with z along the axis of Vzz; Au3's d orbitals hold 9.64 electrons, and dxy + dx²−y² − (dxz + dyz)/2 − dz² is −0.01, with z along the axis of Vzz; Au4's d orbitals hold 9.66 electrons, and dxy + dx²−y² − (dxz + dyz)/2 − dz² is 0.00, with z along the axis of Vzz. These counts move charge from anions to cations, so they compare only between sites with like neighbours, and to about 0.03 electron. A positive imbalance makes Vzz more positive, but uneven p orbitals, which aren't counted, often outweigh it.", "The isomer shift is against a source in Pt, from the density at the nucleus by a straight line that is fitted to the measured shifts of 12 sites. It misses those by nearly a fifth of their range, so the shift isn't given as a value."]}, "run_times": {"this_property": ["r²SCAN single point with electric field gradients (28 atoms, 144 k-points): 3.1 min on 4 vCPUs (Intel Xeon).", "r²SCAN single point with electric field gradients on a coarser k-mesh as a check (28 atoms, 84 k-points): 2.1 min on 4 vCPUs (Intel Xeon).", "r²SCAN single point (28 atoms, 144 k-points): 59 s on 16 vCPUs (Intel Xeon).", "Together these used 37 vCPU-minutes."]}}